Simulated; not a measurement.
{"formula": "RaCa2(CO3)2F2", "space_group": "Cmcm", "property": "band gap", "method": {"name": "HSE06, without phonons or spin–orbit coupling, but for the values that name the coupling", "program": "dft"}, "notes": ["The change that spin–orbit coupling makes to the gap is from HSE06 made self-consistent with it.", "Coordinates of k are in the reciprocal axes of the conventional cell.", "The remaining notes are on the crystal's structure and ground state.", "Nearly all the compounds of Ra from which the hull is built are copies of like elements' compounds, so a missing competing phase is likelier than usual."], "structure": {"cell": {"a": 12.633, "b": 5.903, "c": 9.495}, "sites": [["Ra", "4c", 0, 0.005, 0.25], ["Ca", "8e", 0.3533, 0, 0], ["C", "8g", 0.245, 0.6554, 0.25], ["O", "8g", 0.1433, 0.6268, 0.25], ["O", "16h", 0.2051, 0.1643, 0.1324], ["F", "8f", 0, 0.2691, 0.4952]], "relaxed_in": "r²SCAN", "starting_structure": "a guess, made by putting other elements into another crystal's structure, with its cell estimated from like compounds, by learned potentials and a fit to DFT's volumes"}, "values": {"band_gap_eV": 6.83, "gap_type": "indirect", "valence_top_at": "zone-boundary point k = (1, 0, 0)", "conduction_bottom_at": "Γ", "least_direct_gap_eV": 6.9, "least_direct_gap_at": "Γ", "band_gap_with_spin_orbit_eV": 6.83, "least_direct_gap_with_spin_orbit_eV": 6.9}, "ground_state": {"method": "r²SCAN", "program": "dft", "energy_above_hull_meV_per_atom": 0, "band_gap_eV": 5.48, "band_gap_with_spin_orbit_eV": 5.48, "magnetic_order": "none"}, "notes_on_the_results": {"on_the_method": {"known_error": "In our tests on 19 crystals other than halides to which it gave over 6 eV, HSE06 missed the measured gap, mostly an edge of absorption, by 0.65 eV on average, and was usually too narrow."}}, "run_times": {"this_property": ["HSE06 single point with band energies, 2 runs (26 atoms): 23 s (18 k-points, bands at 1 k-point) and 38 s (24 k-points, bands at 3 k-points) on 32 vCPUs (Intel Xeon).", "HSE06+SOC single point with band energies (26 atoms, 18 k-points, bands at 1 k-point): 12 min on 32 vCPUs (Intel Xeon).", "Together these used 6.8 vCPU-hours."]}}